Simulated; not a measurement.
{"formula": "BaSrBiO4", "space_group": "I4mm", "property": "electric field gradients and quadrupole couplings", "method": {"name": "r²SCAN", "program": "dft", "known_error": "In our tests on 74 crystals, 83 quadrupole couplings of various elements lay typically 10% from the measured ones, and within 25% four times in five, though small ones can be far off."}, "notes": ["The gradients are for atoms at rest. Vzz is the tensor's principal value of largest size. A coupling is the size of eQVzz/h, for the isotope's tabulated quadrupole moment Q (Stone, IAEA, INDC(NDS)-0833, 2021, and for Bi arXiv:2503.19488). A site's number counts its element's sites in the structure's order. The gradients are calculated with harder PAW data than usual, which can change the gradients at elements other than Bi by about a tenth.", "Spin–orbit coupling is left out, which can move the gradients at and beside Bi. In our tests it moved some heavy elements' by next to nothing, and Bi's in Bi₂Se₃ by over half."], "caution": "Some of these results are doubtful; see the notes after them.", "values": {"sites": {"Ba": {"Vzz_1e21_V_per_m2": -10.8, "asymmetry": 0.0, "isotope": "137Ba", "quadrupole_coupling_size_MHz": 61.5, "highest_NQR_line_MHz": 30.8}, "Sr": {"Vzz_1e21_V_per_m2": -7.08, "asymmetry": 0.0, "isotope": "87Sr", "quadrupole_coupling_size_MHz": 52.2, "highest_NQR_line_MHz": 8.7}, "Bi": {"Vzz_1e21_V_per_m2": -10.6, "asymmetry": 0.0, "Vzz_axis": "along c (towards a neighbouring O)", "isotope": "209Bi", "quadrupole_coupling_size_MHz": 109, "highest_NQR_line_MHz": 18.1}, "O1": {"Vzz_1e21_V_per_m2": 4.29, "asymmetry": 0.0, "isotope": "17O", "quadrupole_coupling_size_MHz": 2.65, "highest_NQR_line_MHz": 0.796}, "O2": {"Vzz_1e21_V_per_m2": 3.06, "asymmetry": 0.0, "isotope": "17O", "quadrupole_coupling_size_MHz": 1.9, "highest_NQR_line_MHz": 0.569}, "O3": {"Vzz_1e21_V_per_m2": 10.6, "asymmetry": 0.08, "isotope": "17O", "quadrupole_coupling_size_MHz": 6.55, "highest_NQR_line_MHz": 1.96}}}, "structure": {"cell": {"a": 4.323, "c": 13.208}, "sites": [["Ba", "2a", 0, 0, 0], ["Sr", "2a", 0, 0, 0.2936], ["Bi", "2a", 0, 0, 0.6501], ["O", "2a", 0, 0, 0.4761], ["O", "2a", 0, 0, 0.8153], ["O", "4b", 0, 0.5, 0.1552]], "relaxed_in": "r²SCAN", "starting_structure": "a calculated one from the Alexandria database"}, "ground_state": {"method": "r²SCAN", "program": "dft", "energy_above_hull_meV_per_atom": 88, "magnetic_order": "none"}, "notes_on_the_results": {"notes": ["By Löwdin's projections, Bi's p orbital along the axis of Vzz holds 0.59 electrons, and the two across it 0.55 each on average. These counts move charge from anions to cations, so they compare only between sites with like neighbours, and to about 0.03 electron. In our tests an imbalance of under 0.2 electron followed the gradient poorly.", "At Ba, Sr, O1, O2 and O3, a coarser mesh of k-points may change the gradient by up to a quarter, or by 0.04 × 10²¹ V/m² where it is small.", "The remaining notes are on the crystal's structure and ground state.", "By the formula's charges, its Bi has a partly filled s shell, so in the real crystal those ions may split into two valences and open a gap. In our tests BaBiO₃, SrBiO₃ and BiO₂ were metals with one Bi site, but had gaps in lower forms with two."]}, "run_times": {"this_property": ["r²SCAN single point with electric field gradients (7 atoms, 3,200 k-points, 800 eV cutoff): 33 s on 16 vCPUs (AMD EPYC).", "r²SCAN single point with electric field gradients (7 atoms, 1,728 k-points, 800 eV cutoff): 66 s on 4 vCPUs (AMD EPYC).", "r²SCAN single point (7 atoms, 800 k-points): 20 s on 4 vCPUs (AMD EPYC).", "Together these used 15 vCPU-minutes."]}}